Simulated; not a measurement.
{"formula": "Ba6Se3SBr2", "space_group": "C2/m", "property": "band gap", "method": {"name": "HSE06, without phonons or spin–orbit coupling", "program": "dft", "known_error": "In our tests HSE06 closed several narrow gaps, of up to 0.3 eV, and an optical one of 0.75 eV. A zero can also be false where the real crystal has a lower symmetry."}, "notes": ["The calculation keeps the crystal's symmetry, so it could miss a gap that needs orbitals or charges to order, or atoms to pair."], "values": {"band_gap_eV": 0.0}, "structure": {"cell": {"a": 8.032, "b": 13.918, "c": 7.963, "beta": 109.61}, "sites": [["Ba", "4i", 0.2676, 0, 0.7575], ["Ba", "8j", 0.2449, 0.3405, 0.7567], ["Se", "2a", 0, 0, 0], ["Se", "4g", 0, 0.3291, 0], ["S", "2d", 0, 0.5, 0.5], ["Br", "4h", 0, 0.1661, 0.5]], "relaxed_in": "r²SCAN+rVV10", "starting_structure": "a calculated one from the Alexandria database"}, "ground_state": {"method": "r²SCAN+rVV10", "program": "dft", "energy_above_hull_meV_per_atom": 4, "band_gap_eV": 0.0, "magnetic_order": "none"}, "run_times": {"this_property": ["HSE06 single point with band energies (12 atoms, 36 k-points, bands at 9 k-points): 34 s on 32 vCPUs (Intel Xeon)."]}}